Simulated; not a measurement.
{"formula": "CrTaF6", "space_group": "Fm-3m", "property": "relaxed structure and formation energy", "method": {"name": "r²SCAN+U (U = 1 eV on Cr)", "program": "dft", "known_error": "On oxides and halides with a U in our tests, it missed measured formation enthalpies by 0.03 eV per atom and volumes by 1% on average. Its competing phases and elements may have used any of our builds. Put on one zero, their energies agreed within 0.13 meV per atom in nine of ten, but about one magnetic run in fifty ended in another state."}, "notes": ["A learned potential took the relaxation's first steps, and DFT finished it. No distortion of lower symmetry was looked for, except any that an order of spins or orbitals brings, so the crystal may be unstable against one.", "The values with spin–orbit coupling rest on a further run, with no atom moved and the spins started along c. All the others leave it out.", "The hull is built from a list of measured and predicted phases of these elements, in the same method. Most of those were relaxed by a learned potential and then loosely by DFT, which in a few left the potential's cell as it was.", "The energies of the metals with a U, and of O₂, F₂ and Cl₂, each have a shift that is fitted to measured formation enthalpies.", "In our tests on fluorides of Cr and Co, the method favoured the metal's higher valence by about 0.2 eV per metal atom, which bears on the energy above the hull.", "The formation energy is relative to Cr's fitted energy, bcc Ta and F₂'s fitted energy.", "Its gap is called direct or indirect in the zone of the magnetic cell, which is twice as large as the crystal's primitive cell and folds its bands.", "Its two gaps alone don't show whether spin–orbit coupling has inverted the bands.", "In our tests on five chlorides and bromides, the gap in r²SCAN with a U was up to 1.5 eV too narrow. We have tested no fluoride, whose gap may be several eV too narrow.", "r²SCAN+U can choose the wrong magnetic order, or give one to a crystal that really has none."], "caution": "Some of these results are doubtful; see the notes after them.", "values": {"formation_energy_eV_per_atom": -2.984, "energy_above_hull_meV_per_atom": 164, "band_gap_eV": 0.23, "gap_is_direct": true, "least_direct_gap_eV": 0.23, "density_g_per_cm3": 3.84, "volume_Å3_per_atom": 18.75, "magnetic_order": "antiferromagnetic", "kind_of_order_is_decided_in_this_method": true, "net_moment_μB_per_formula_unit": 0.0, "formation_energy_with_spin_orbit_eV_per_atom": -2.984, "band_gap_with_spin_orbit_eV": 0.14, "dimensions_of_bonding": 3, "is_polar": false, "nearest_neighbours_Å": {"Ta–F": 1.92, "Cr–F": 2.3}, "neighbours": {"Cr": "6 F at 2.30 Å [CrF₆ octahedron]", "Ta": "6 F at 1.92 Å [TaF₆ octahedron]", "F": "1 Ta at 1.92 Å and 1 Cr at 2.30 Å (Ta–F–Cr 180°)"}, "lowest_mixture_of_other_formulas": [{"formula": "CrTa2F12", "space_group": "P-1", "share_of_atoms": 0.938, "formation_energy_eV_per_atom": -3.358, "structure_is_by_analogy": true}, {"formula": "Cr", "share_of_atoms": 0.062}], "energy_above_that_mixture_meV_per_atom": 164}, "structure": {"cell": {"a": 8.435}, "sites": [["Cr", "4a", 0, 0, 0], ["Ta", "4b", 0.5, 0.5, 0.5], ["F", "24e", 0.2722, 0, 0]], "relaxed_in": "r²SCAN+U (U = 1 eV on Cr)", "before_relaxation": {"source": "a calculated one from the Alexandria database", "space_group": "Fm-3m", "cell": {"a": 8.538}, "sites": [["Cr", "4a", 0, 0, 0], ["Ta", "4b", 0.5, 0.5, 0.5], ["F", "24e", 0.2731, 0, 0]]}}, "notes_on_the_results": {"notes": ["Through its 6 F, Cr shares corners with 6 Ta. Through its 6 F, Ta shares corners with 6 Cr.", "Another structure of this formula, one built by analogy in space group I4/mmm, lies 50 meV per atom below the crystal. That structure has a formation energy of −3.034 eV per atom and 17.3 Å³ per atom, and is listed with 8 atoms in its primitive cell. On its own mesh of k-points, that structure's gap is 0.6 eV in r²SCAN+U (a full calculation may find another magnetic order, and a gap that differs by about 1 eV).", "The lowest calculated mixture of competing phases rests on the fitted energy of Cr, with which that metal's compounds are usually off by 0.1 eV for each of its atoms, and seldom by over 0.3. Alloys and other metal-rich compounds of Cr are left out in r²SCAN+U, and one of them might lower the mixture.", "Occupations of the d shells' natural orbitals, out of 1 for each spin, with U = 1 eV on Cr: Cr, majority 0.98 × 2, 0.94, 0.93 × 2 and minority 0.04 × 2, 0.01 × 3.", "The electrons with a U may settle in several states, and this is the lowest that a search found in this cell."]}, "run_times": {"relaxation_and_ground_state": ["The learned potential PET-OMat, first guess at the structure, which DFT may not use (8 atoms): 10 s on 4 vCPUs (AMD EPYC).", "r²SCAN+U single point, 12 runs (spin-polarised): from 7 s (8 atoms, 4×4×4 k-mesh) to 16 s (16 atoms, 54 k-points, light settings) on 4 vCPUs (AMD EPYC), summing to 2.1 min.", "r²SCAN+U single point (16 atoms, 216 k-points, spin-polarised): 14 s on 16 vCPUs (AMD EPYC).", "r²SCAN+U search for the lowest filling of the orbitals, 2 runs (spin-polarised, light settings): 5 s (8 atoms, 16 k-points) and 7 s (16 atoms, 8 k-points) on 4 vCPUs (AMD EPYC).", "r²SCAN+U relaxation (8 atoms, 5×5×5 k-mesh, spin-polarised, 5 steps): 16 s on 4 vCPUs (AMD EPYC).", "r²SCAN+U single point with band energies, 3 runs (16 atoms, 216 k-points, spin-polarised): from 13 s (bands at 39 k-points) to 21 s (bands at 67 k-points) on 16 vCPUs (AMD EPYC), summing to 51 s.", "r²SCAN+U single point with band energies (16 atoms, 36 k-points, bands at 12 k-points, spin-polarised): 18 s on 4 vCPUs (AMD EPYC).", "r²SCAN+U+SOC single point with band energies, 2 runs (16 atoms, 36 k-points): 18 s (bands at 12 k-points) and 18 s (with a search for the band edges over many further k-points) on 16 vCPUs (AMD EPYC).", "Together these used 39 vCPU-minutes."]}}